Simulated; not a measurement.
{"material": "Mg on In₂AsP(001)", "family": "semiconductors under one contact", "design": {"semiconductor": "In2AsP", "face": "(001)", "contact": "Mg"}, "name": "Mg on In₂AsP(001)", "semiconductor": "In2AsP", "semiconductor_face": "(001)", "contact": "Mg", "contact_structure": "hcp", "contact_space_group": "P6_3/mmc", "spin": "none, so any magnetic order is left out", "terminating_element": null, "segregated_element": null, "method": "Periodic cells of alternating semiconductor and contact, each with two interfaces and its own orientation of the contact, which takes the strain. The learned potential PET-MAD chose each cell's endings and arrangement. Our DFT code then relaxed all but the semiconductor's middle in r²SCAN (PAW, 480 eV). A barrier joins r²SCAN's Fermi level to the bulk's HSE06 band edges through the electrostatic potential in that middle, with spin–orbit coupling in the valence edge. It and the interface energy are means of the cell's two interfaces. The interface energy is against the bulk semiconductor and the strained contact, whose strain energy is the learned potential's, at the chemical potentials given, which are in the middle of any range that is left free, and against the pure element for any added atoms. That with no reservoir has each cell at the potentials that favour it least, of those that the two crystals allow with the difference between the two mixed elements held as given. A relaxation has settled once its forces are under 0.12 eV/Å and the next step promises under 0.03 eV, or once they are under 0.35 eV/Å and two steps have gained under 0.03 eV.", "check_against_measurements": {"summary": "The calculated electron barriers were compared with 84 published values, for cleanly laid metals and a few silicides on 16 semiconductors, and their difference between two semiconductors under one contact was 0.42 eV off (root mean square), or 0.38 eV without two partly finished cases. Diamond, SiC, GaN and ZnO were then set aside, as their barriers had been 0.6 to 1.2 eV off in separate checks of changing the contact, and on the other eleven it was 0.30 eV off, against 0.58 eV for predicting none, with barriers that were 0.16 eV too low on average, and nearly 0.4 eV on ZnS, ZnTe and CdTe. The difference between two contacts on one III–V crystal was worse than predicting none, and so was that between two nitrides or other such compounds on Si or Ge. On Ge, counting a later comparison, six of the seven contacts that were calculated under 0.35 eV measure 0.49 to 0.60. The ordered alloys, InAs, GaSb, AlSb, AlP, BP, BAs, BeTe, CdSe, the polar faces of CdS, compound contacts on any of these but Si and Ge, hole barriers, interface energies and the effect of changing the face are unchecked.", "properties": {"electron barrier": {"bar": "missed, with an error in a change of 0.42 eV, against a bar of 0.40 and 1.50 for predicting no change, once two partly finished cases are counted", "least_change_taken_as_resolved": "0.45 eV"}}, "failed": {"a barrier's change between two contacts on one III–V crystal": "an error in a change of 0.22 eV, against a bar of 0.40 and 0.17 for predicting no change", "a barrier's change between two nitrides or other such compounds on Si or Ge": "an error in a change of 0.36 eV, against a bar of 0.40 and 0.26 for predicting no change"}}, "notes": ["arsenic's chemical potential is against its layers as r²SCAN relaxed them, which lie much further apart than in grey arsenic", "every interface is clean and at 0 K; the search lets the outer 3 to 4 Å of each crystal mix, which for a reactive metal can take up most or all of the contact, as that may be only 11 Å thick", "the search is short and can miss the lowest arrangement, and the barriers have no image lowering or band bending", "the k-mesh is shifted to leave out the zone's centre, so states at a band's very edge aren't sampled; a negative barrier means that the Fermi level lies in the band, and its size is rough", "VASP supplied the band edges' small steps from the k-mesh to the true extrema, and the spin–orbit shift", "the two mixed elements' chemical potentials differ as the energies of formation of InAs and InP do, or as nearly as the contact allows", "In₂AsP is an ordered crystal, which stands for the alloy with equal parts"], "caution": "Some of these results are doubtful; see the notes after them.", "electron_barrier_eV": -0.25, "hole_barrier_eV": 1.0, "hse06_band_gap_eV": 0.75, "interface_energy_J_per_m2": -0.5, "interface_energy_with_no_reservoir_J_per_m2": -0.22, "values_are": "means over the cells", "cells_without_a_result": 0, "barrier_standard_error_eV": 0.11, "barrier_standard_error_is": "from the difference between a cell's two interfaces", "chemical_potentials_against_the_elements_eV": {"In": -0.37, "As": -0.39, "P": -0.37, "Mg": 0.0}, "cells": [{"contact_face": "(10-11)", "contact_strains_percent": [1.4, -4.3], "area_angstrom2": 54.1, "formula": "As16In27Mg34P16", "electron_barrier_eV": -0.26, "hole_barrier_eV": 1.01, "interface_energy_J_per_m2": -0.5, "rough_electron_barriers_at_the_semiconductors_upper_and_lower_faces_from_the_field_in_its_middle_eV": [0.16, -0.68], "k_mesh": [6, 4, 1], "largest_force_eV_per_angstrom": 0.044, "relaxation_settled": true, "thickest_mixed_layer_angstrom": 5.2, "contact_atoms": 34, "contact_atoms_over_3.6_angstrom_from_the_semiconductors": 11, "structure_from_the_learned_potential": {"lattice_angstrom": [[4.247, 4.248, 0.0], [-8.495, 4.248, 0.0], [-0.493, -0.379, 42.743]], "species": ["Mg", "Mg", "Mg", "Mg", "Mg", "Mg", "P", "As", "Mg", "Mg", "Mg", "Mg", "Mg", "Mg", "P", "P", "P", "In", "In", "In", "As", "As", "As", "In", "In", "In", "P", "P", "P", "In", "In", "In", "As", "As", "As", "In", "In", "In", "P", "P", "P", "In", "In", "In", "As", "As", "As", "In", "In", "In", "P", "P", "P", "In", "In", "In", "As", "As", "As", "In", "In", "In", "P", "P", "P", "Mg", "In", "In", "As", "As", "As", "Mg", "Mg", "Mg", "Mg", "Mg", "Mg", "In", "Mg", "Mg", "Mg", "Mg", "Mg", "Mg", "Mg", "Mg", "Mg", "Mg", "Mg", "Mg", "Mg", "Mg", "Mg"], "cartesian_positions_angstrom": [[-7.674, 4.407, -18.762], [-2.012, 1.453, -18.51], [-4.838, 2.787, -18.263], [0.451, 3.164, -18.26], [-4.986, 6.115, -17.997], [-2.242, 4.452, -17.769], [2.172, 4.022, -16.496], [-6.358, 4.343, -16.49], [-0.122, 4.247, -15.416], [-2.147, 2.129, -15.376], [-4.068, 4.297, -15.31], [4.226, 4.236, -15.142], [-2.078, 6.358, -15.109], [2.111, 2.127, -14.766], [-4.178, 2.122, -13.734], [-0.147, 2.136, -13.654], [-4.153, 6.38, -13.568], [-0.014, 4.285, -12.061], [-4.212, 4.203, -12.021], [-0.002, 0.038, -11.957], [-6.339, 4.262, -10.513], [2.091, 4.247, -10.516], [-2.104, 4.253, -10.506], [-2.125, 6.383, -8.923], [-6.37, 6.38, -8.919], [-2.124, 2.124, -8.923], [-4.247, 2.124, -7.501], [-4.247, 6.372, -7.501], [0.0, 2.124, -7.501], [-4.247, 4.248, -6.048], [0.0, 0.0, -6.048], [0.0, 4.248, -6.048], [-6.371, 4.248, -4.501], [2.124, 4.248, -4.501], [-2.124, 4.248, -4.501], [-2.124, 6.372, -2.952], [-6.371, 6.372, -2.952], [-2.124, 2.124, -2.952], [-4.247, 2.124, -1.5], [-4.247, 6.372, -1.5], [0.0, 2.124, -1.5], [-4.247, 4.248, -0.047], [0.0, 0.0, -0.047], [0.0, 4.248, -0.047], [-6.371, 4.248, 1.5], [2.124, 4.248, 1.5], [-2.124, 4.248, 1.5], [-2.124, 6.372, 3.048], [-6.371, 6.372, 3.048], [-2.124, 2.124, 3.048], [-4.247, 2.124, 4.501], [-4.247, 6.372, 4.501], [0.0, 2.124, 4.501], [-4.247, 4.248, 5.954], [0.0, 0.0, 5.954], [0.0, 4.248, 5.954], [-6.371, 4.248, 7.501], [2.124, 4.248, 7.501], [-2.124, 4.248, 7.501], [-2.118, 6.372, 9.052], [-6.345, 6.379, 9.038], [-2.167, 2.118, 9.036], [-4.242, 6.356, 10.512], [-0.003, 6.356, 10.532], [-0.014, 2.151, 10.484], [-4.225, 4.234, 11.858], [4.231, 4.268, 11.846], [0.012, 4.241, 11.952], [-6.311, 4.108, 13.546], [2.15, 4.191, 13.598], [-2.21, 4.381, 13.694], [-3.819, 6.509, 14.285], [-0.55, 6.37, 14.452], [1.555, 1.937, 14.829], [-1.64, 2.17, 14.903], [-2.192, 4.901, 16.666], [0.765, 3.676, 16.939], [-4.819, 6.478, 17.065], [-6.355, 3.796, 16.967], [-0.688, 0.953, 17.381], [-3.678, 2.307, 17.351], [-4.071, 4.617, 19.349], [1.627, 1.783, 19.31], [-1.26, 3.282, 19.288], [-1.433, 6.296, 19.689], [-4.206, 7.665, 19.79], [1.401, 4.879, 19.793], [-6.081, 4.232, 21.806], [-0.481, 1.504, 21.694], [-3.288, 2.897, 21.882], [-3.456, 5.879, 22.292], [2.178, 3.046, 22.153], [-0.674, 4.576, 22.189]]}, "structure_relaxed_in_r2scan": {"lattice_angstrom": [[4.247, 4.248, 0.0], [-8.495, 4.248, 0.0], [-0.541, -0.411, 42.798]], "species": ["Mg", "Mg", "Mg", "Mg", "Mg", "Mg", "P", "As", "Mg", "Mg", "Mg", "Mg", "Mg", "Mg", "P", "P", "P", "In", "In", "In", "As", "As", "As", "In", "In", "In", "P", "P", "P", "In", "In", "In", "As", "As", "As", "In", "In", "In", "P", "P", "P", "In", "In", "In", "As", "As", "As", "In", "In", "In", "P", "P", "P", "In", "In", "In", "As", "As", "As", "In", "In", "In", "P", "P", "P", "Mg", "In", "In", "As", "As", "As", "Mg", "Mg", "Mg", "Mg", "Mg", "Mg", "In", "Mg", "Mg", "Mg", "Mg", "Mg", "Mg", "Mg", "Mg", "Mg", "Mg", "Mg", "Mg", "Mg", "Mg", "Mg"], "cartesian_positions_angstrom": [[-7.666, 4.379, -18.722], [-2.0, 1.455, -18.483], [-4.854, 2.779, -18.24], [0.496, 3.142, -18.288], [-4.99, 6.089, -18.009], [-2.238, 4.46, -17.778], [2.183, 4.006, -16.498], [-6.359, 4.367, -16.44], [-0.163, 4.262, -15.537], [-2.157, 2.112, -15.358], [-4.034, 4.296, -15.374], [4.221, 4.24, -15.14], [-2.064, 6.374, -15.105], [2.103, 2.141, -14.747], [-4.181, 2.112, -13.73], [-0.159, 2.136, -13.652], [-4.149, 6.39, -13.564], [-0.034, 4.298, -12.102], [-4.211, 4.18, -12.063], [-0.012, 0.037, -11.978], [-6.343, 4.26, -10.509], [2.077, 4.24, -10.509], [-2.112, 4.251, -10.495], [-2.125, 6.381, -8.95], [-6.369, 6.373, -8.944], [-2.125, 2.119, -8.95], [-4.247, 2.124, -7.501], [-4.247, 6.372, -7.501], [0.0, 2.124, -7.501], [-4.247, 4.248, -6.048], [0.0, 0.0, -6.048], [0.0, 4.248, -6.048], [-6.371, 4.248, -4.501], [2.124, 4.248, -4.501], [-2.124, 4.248, -4.501], [-2.124, 6.372, -2.952], [-6.371, 6.372, -2.952], [-2.124, 2.124, -2.952], [-4.247, 2.124, -1.5], [-4.247, 6.372, -1.5], [0.0, 2.124, -1.5], [-4.247, 4.248, -0.047], [0.0, 0.0, -0.047], [0.0, 4.248, -0.047], [-6.371, 4.248, 1.5], [2.124, 4.248, 1.5], [-2.124, 4.248, 1.5], [-2.124, 6.372, 3.048], [-6.371, 6.372, 3.048], [-2.124, 2.124, 3.048], [-4.247, 2.124, 4.501], [-4.247, 6.372, 4.501], [0.0, 2.124, 4.501], [-4.247, 4.248, 5.954], [0.0, 0.0, 5.954], [0.0, 4.248, 5.954], [-6.371, 4.248, 7.501], [2.124, 4.248, 7.501], [-2.124, 4.248, 7.501], [-2.124, 6.371, 9.066], [-6.34, 6.379, 9.056], [-2.16, 2.118, 9.052], [-4.241, 6.359, 10.506], [-0.005, 6.378, 10.502], [-0.006, 2.155, 10.479], [-4.234, 4.237, 11.86], [4.232, 4.269, 11.865], [-0.001, 4.267, 11.934], [-6.318, 4.113, 13.555], [2.138, 4.234, 13.568], [-2.2, 4.376, 13.638], [-3.774, 6.484, 14.32], [-0.554, 6.355, 14.476], [1.596, 1.984, 14.806], [-1.644, 2.198, 14.91], [-2.186, 4.907, 16.687], [0.748, 3.67, 16.964], [-4.811, 6.502, 17.069], [-6.348, 3.805, 17.009], [-0.701, 0.965, 17.414], [-3.685, 2.325, 17.34], [-4.077, 4.617, 19.35], [1.619, 1.802, 19.353], [-1.267, 3.274, 19.326], [-1.429, 6.261, 19.706], [-4.172, 7.665, 19.802], [1.403, 4.861, 19.802], [-6.096, 4.186, 21.836], [-0.484, 1.479, 21.737], [-3.279, 2.859, 21.86], [-3.467, 5.854, 22.283], [2.163, 3.03, 22.185], [-0.645, 4.551, 22.184]]}}, {"contact_face": "(10-11)", "contact_strains_percent": [2.8, -5.6], "area_angstrom2": 72.2, "formula": "As21In36Mg45P23", "electron_barrier_eV": -0.32, "hole_barrier_eV": 1.07, "interface_energy_J_per_m2": -0.57, "rough_electron_barriers_at_the_semiconductors_upper_and_lower_faces_from_the_field_in_its_middle_eV": [-0.39, -0.25], "k_mesh": [4, 2, 1], "largest_force_eV_per_angstrom": 0.058, "relaxation_settled": true, "thickest_mixed_layer_angstrom": 1.9, "contact_atoms": 45, "contact_atoms_over_3.6_angstrom_from_the_semiconductors": 21, "structure_from_the_learned_potential": {"lattice_angstrom": [[4.247, 4.248, 0.0], [-8.495, 8.496, 0.0], [5.746, -1.769, 43.589]], "species": ["Mg", "Mg", "Mg", "Mg", "Mg", "Mg", "Mg", "Mg", "P", "P", "Mg", "Mg", "Mg", "Mg", "Mg", "Mg", "P", "P", "P", "P", "In", "In", "In", "In", "As", "As", "As", "As", "In", "In", "In", "In", "P", "P", "P", "P", "In", "In", "In", "In", "As", "As", "As", "As", "In", "In", "In", "In", "P", "P", "P", "P", "In", "In", "In", "In", "As", "As", "As", "As", "In", "In", "In", "In", "P", "P", "P", "P", "In", "In", "In", "In", "As", "As", "As", "As", "In", "In", "In", "In", "P", "P", "P", "P", "In", "In", "In", "In", "As", "As", "As", "As", "Mg", "Mg", "Mg", "Mg", "Mg", "Mg", "Mg", "P", "As", "Mg", "Mg", "Mg", "Mg", "Mg", "Mg", "Mg", "Mg", "Mg", "Mg", "Mg", "Mg", "Mg", "Mg", "Mg", "Mg", "Mg", "Mg", "Mg", "Mg", "Mg", "Mg", "Mg", "Mg"], "cartesian_positions_angstrom": [[-1.075, 3.007, -18.046], [-5.995, 6.296, -18.108], [-6.613, 10.414, -18.091], [1.211, 4.964, -17.902], [-4.084, 8.592, -17.862], [0.03, 7.929, -18.132], [-2.243, 5.948, -17.625], [-4.412, 12.398, -17.519], [-6.304, 8.383, -16.539], [-1.879, 8.455, -16.466], [-0.43, 4.32, -15.322], [2.251, 5.897, -15.129], [-3.807, 4.351, -15.179], [-6.416, 6.42, -14.893], [-6.332, 10.393, -14.911], [-2.171, 6.857, -14.522], [-0.011, 2.211, -13.667], [0.145, 6.384, -13.636], [-4.262, 10.639, -13.576], [-4.324, 6.31, -13.47], [-0.008, 0.009, -12.134], [0.041, 4.224, -12.019], [-4.288, 8.578, -12.058], [-4.224, 4.253, -11.911], [-6.408, 8.513, -10.532], [2.164, 4.271, -10.517], [-2.072, 4.252, -10.471], [-2.162, 8.478, -10.497], [-2.127, 6.383, -8.919], [-2.127, 10.636, -8.955], [2.124, 2.13, -8.953], [2.128, 6.365, -8.928], [0.0, 6.372, -7.501], [-4.247, 6.372, -7.501], [-4.247, 10.62, -7.501], [0.0, 2.124, -7.501], [0.0, 8.496, -6.048], [-4.247, 8.496, -6.048], [0.0, 0.0, -6.048], [0.0, 4.248, -6.048], [-2.124, 8.496, -4.501], [-6.371, 8.496, -4.501], [2.124, 4.248, -4.501], [-2.124, 4.248, -4.501], [-2.124, 6.372, -2.952], [-2.124, 10.62, -2.952], [2.124, 2.124, -2.952], [2.124, 6.372, -2.952], [0.0, 6.372, -1.5], [-4.247, 6.372, -1.5], [-4.247, 10.62, -1.5], [0.0, 2.124, -1.5], [0.0, 8.496, -0.047], [-4.247, 8.496, -0.047], [0.0, 0.0, -0.047], [0.0, 4.248, -0.047], [-2.124, 8.496, 1.5], [-6.371, 8.496, 1.5], [2.124, 4.248, 1.5], [-2.124, 4.248, 1.5], [-2.124, 6.372, 3.048], [-2.124, 10.62, 3.048], [2.124, 2.124, 3.048], [2.124, 6.372, 3.048], [0.0, 6.372, 4.501], [-4.247, 6.372, 4.501], [-4.247, 10.62, 4.501], [0.0, 2.124, 4.501], [0.0, 8.496, 5.954], [-4.247, 8.496, 5.954], [0.0, 0.0, 5.954], [0.0, 4.248, 5.954], [-2.124, 8.496, 7.501], [-6.371, 8.496, 7.501], [2.124, 4.248, 7.501], [-2.124, 4.248, 7.501], [-2.137, 6.371, 9.021], [-2.144, 10.623, 9.031], [2.131, 2.124, 9.032], [2.126, 6.372, 9.026], [-4.255, 6.415, 10.492], [-0.009, 6.355, 10.488], [0.002, 2.074, 10.502], [-4.253, 10.621, 10.528], [-0.091, 8.516, 11.84], [0.086, 4.212, 11.88], [-8.409, 8.48, 11.988], [-4.314, 8.51, 11.981], [-2.129, 4.173, 13.46], [-2.168, 8.633, 13.579], [2.177, 4.079, 13.624], [-6.363, 8.473, 13.703], [2.058, 6.278, 14.939], [-2.216, 6.378, 14.812], [-0.034, 8.397, 15.012], [-5.676, 10.512, 15.186], [-2.23, 10.675, 15.31], [0.08, 3.821, 15.308], [0.162, 0.497, 15.577], [-0.068, 6.203, 16.293], [-4.083, 6.086, 16.66], [-4.497, 11.365, 17.857], [-6.644, 9.277, 18.117], [-1.781, 5.737, 18.124], [0.371, 7.914, 18.168], [1.426, 4.78, 18.157], [-0.668, 2.587, 18.152], [-3.77, 8.292, 18.146], [-5.901, 6.081, 18.538], [-0.326, 0.515, 20.478], [1.713, 2.725, 20.459], [-3.668, 5.577, 20.727], [-1.706, 7.829, 20.444], [-2.719, 2.495, 20.757], [-0.647, 4.682, 20.717], [-5.697, 8.017, 20.808], [-3.743, 10.266, 20.662], [-0.319, 2.507, 22.954], [1.842, 4.604, 23.209], [-3.611, 7.608, 23.202], [-5.89, 5.616, 22.917], [-2.703, 4.53, 23.426], [-0.607, 6.691, 23.086], [-5.514, 10.124, 23.008], [-7.725, 8.076, 23.298]]}, "structure_relaxed_in_r2scan": {"lattice_angstrom": [[4.247, 4.248, 0.0], [-8.495, 8.496, 0.0], [5.851, -1.759, 43.667]], "species": ["Mg", "Mg", "Mg", "Mg", "Mg", "Mg", "Mg", "Mg", "P", "P", "Mg", "Mg", "Mg", "Mg", "Mg", "Mg", "P", "P", "P", "P", "In", "In", "In", "In", "As", "As", "As", "As", "In", "In", "In", "In", "P", "P", "P", "P", "In", "In", "In", "In", "As", "As", "As", "As", "In", "In", "In", "In", "P", "P", "P", "P", "In", "In", "In", "In", "As", "As", "As", "As", "In", "In", "In", "In", "P", "P", "P", "P", "In", "In", "In", "In", "As", "As", "As", "As", "In", "In", "In", "In", "P", "P", "P", "P", "In", "In", "In", "In", "As", "As", "As", "As", "Mg", "Mg", "Mg", "Mg", "Mg", "Mg", "Mg", "P", "As", "Mg", "Mg", "Mg", "Mg", "Mg", "Mg", "Mg", "Mg", "Mg", "Mg", "Mg", "Mg", "Mg", "Mg", "Mg", "Mg", "Mg", "Mg", "Mg", "Mg", "Mg", "Mg", "Mg", "Mg"], "cartesian_positions_angstrom": [[-1.08, 2.992, -18.122], [-6.052, 6.325, -18.112], [-6.615, 10.389, -18.091], [1.206, 4.954, -17.941], [-4.099, 8.598, -17.844], [-0.006, 8.007, -18.19], [-2.258, 5.98, -17.627], [-4.409, 12.373, -17.494], [-6.309, 8.376, -16.486], [-1.865, 8.439, -16.453], [-0.398, 4.28, -15.369], [2.262, 5.875, -15.146], [-3.785, 4.342, -15.223], [-6.404, 6.403, -14.872], [-6.33, 10.431, -14.931], [-2.149, 6.802, -14.542], [-0.005, 2.201, -13.647], [0.159, 6.386, -13.613], [-4.265, 10.625, -13.568], [-4.307, 6.297, -13.451], [-0.003, 0.004, -12.157], [0.039, 4.226, -12.039], [-4.29, 8.556, -12.081], [-4.216, 4.22, -11.933], [-6.408, 8.506, -10.523], [2.167, 4.26, -10.515], [-2.067, 4.251, -10.459], [-2.162, 8.478, -10.497], [-2.127, 6.382, -8.938], [-2.127, 10.628, -8.976], [2.125, 2.124, -8.972], [2.13, 6.358, -8.947], [0.0, 6.372, -7.501], [-4.247, 6.372, -7.501], [-4.247, 10.62, -7.501], [0.0, 2.124, -7.501], [0.0, 8.496, -6.048], [-4.247, 8.496, -6.048], [0.0, 0.0, -6.048], [0.0, 4.248, -6.048], [-2.124, 8.496, -4.501], [-6.371, 8.496, -4.501], [2.124, 4.248, -4.501], [-2.124, 4.248, -4.501], [-2.124, 6.372, -2.952], [-2.124, 10.62, -2.952], [2.124, 2.124, -2.952], [2.124, 6.372, -2.952], [0.0, 6.372, -1.5], [-4.247, 6.372, -1.5], [-4.247, 10.62, -1.5], [0.0, 2.124, -1.5], [0.0, 8.496, -0.047], [-4.247, 8.496, -0.047], [0.0, 0.0, -0.047], [0.0, 4.248, -0.047], [-2.124, 8.496, 1.5], [-6.371, 8.496, 1.5], [2.124, 4.248, 1.5], [-2.124, 4.248, 1.5], [-2.124, 6.372, 3.048], [-2.124, 10.62, 3.048], [2.124, 2.124, 3.048], [2.124, 6.372, 3.048], [0.0, 6.372, 4.501], [-4.247, 6.372, 4.501], [-4.247, 10.62, 4.501], [0.0, 2.124, 4.501], [0.0, 8.496, 5.954], [-4.247, 8.496, 5.954], [0.0, 0.0, 5.954], [0.0, 4.248, 5.954], [-2.124, 8.496, 7.501], [-6.371, 8.496, 7.501], [2.124, 4.248, 7.501], [-2.124, 4.248, 7.501], [-2.142, 6.37, 9.034], [-2.145, 10.622, 9.047], [2.128, 2.124, 9.052], [2.119, 6.372, 9.045], [-4.259, 6.416, 10.478], [-0.022, 6.362, 10.473], [-0.006, 2.096, 10.49], [-4.252, 10.625, 10.515], [-0.087, 8.519, 11.851], [0.09, 4.232, 11.911], [-8.418, 8.494, 11.991], [-4.333, 8.512, 11.994], [-2.146, 4.198, 13.442], [-2.173, 8.665, 13.547], [2.172, 4.089, 13.597], [-6.377, 8.475, 13.672], [2.057, 6.303, 14.929], [-2.228, 6.405, 14.793], [-0.049, 8.427, 15.001], [-5.669, 10.52, 15.168], [-2.292, 10.688, 15.328], [0.138, 3.8, 15.408], [0.158, 0.502, 15.589], [-0.082, 6.228, 16.239], [-4.09, 6.113, 16.648], [-4.524, 11.357, 17.842], [-6.662, 9.269, 18.15], [-1.767, 5.748, 18.119], [0.374, 7.919, 18.15], [1.432, 4.78, 18.204], [-0.677, 2.583, 18.177], [-3.76, 8.28, 18.17], [-5.911, 6.053, 18.536], [-0.356, 0.473, 20.488], [1.707, 2.675, 20.523], [-3.66, 5.573, 20.749], [-1.683, 7.816, 20.436], [-2.723, 2.497, 20.802], [-0.63, 4.701, 20.779], [-5.73, 7.998, 20.84], [-3.76, 10.226, 20.656], [-0.308, 2.48, 22.994], [1.846, 4.583, 23.253], [-3.584, 7.58, 23.195], [-5.868, 5.592, 22.937], [-2.651, 4.555, 23.492], [-0.581, 6.734, 23.11], [-5.464, 10.067, 23.041], [-7.706, 8.057, 23.323]]}}, {"contact_face": "(10-10)", "contact_strains_percent": [-2.8, -5.6], "area_angstrom2": 90.2, "formula": "As26In44Mg49P26", "electron_barrier_eV": -0.12, "hole_barrier_eV": 0.87, "interface_energy_J_per_m2": -0.55, "rough_electron_barriers_at_the_semiconductors_upper_and_lower_faces_from_the_field_in_its_middle_eV": [-0.27, 0.03], "k_mesh": [4, 2, 1], "largest_force_eV_per_angstrom": 0.045, "relaxation_settled": true, "thickest_mixed_layer_angstrom": 5.9, "contact_atoms": 49, "contact_atoms_over_3.6_angstrom_from_the_semiconductors": 10, "structure_from_the_learned_potential": {"lattice_angstrom": [[4.247, 4.248, 0.0], [-12.742, 8.496, 0.0], [4.575, -3.928, 40.421]], "species": ["Mg", "Mg", "In", "Mg", "Mg", "P", "Mg", "Mg", "Mg", "Mg", "P", "Mg", "P", "P", "In", "In", "P", "Mg", "Mg", "Mg", "In", "Mg", "Mg", "Mg", "As", "As", "As", "As", "As", "In", "In", "In", "In", "In", "P", "P", "P", "P", "P", "In", "In", "In", "In", "In", "As", "As", "As", "As", "As", "In", "In", "In", "In", "In", "P", "P", "P", "P", "P", "In", "In", "In", "In", "In", "As", "As", "As", "As", "As", "In", "In", "In", "In", "In", "P", "P", "P", "P", "P", "In", "In", "In", "In", "In", "As", "As", "As", "As", "As", "In", "In", "In", "In", "In", "P", "P", "P", "P", "P", "In", "In", "In", "In", "In", "Mg", "Mg", "As", "As", "As", "Mg", "Mg", "Mg", "Mg", "Mg", "Mg", "As", "As", "Mg", "Mg", "P", "As", "Mg", "Mg", "Mg", "Mg", "Mg", "Mg", "Mg", "Mg", "Mg", "Mg", "Mg", "Mg", "Mg", "Mg", "Mg", "Mg", "Mg", "Mg", "Mg", "Mg", "Mg", "Mg", "Mg", "Mg"], "cartesian_positions_angstrom": [[1.982, 4.062, -17.184], [-7.641, 9.141, -16.63], [-9.759, 6.989, -16.748], [-0.241, 2.107, -16.444], [-4.183, 5.5, -16.216], [-2.18, 3.864, -15.791], [-0.118, 5.373, -15.473], [-3.914, 8.615, -15.31], [-6.963, 6.969, -14.593], [-8.727, 11.74, -14.94], [1.419, 3.291, -14.713], [-10.579, 9.303, -14.646], [-8.026, 9.3, -14.113], [-4.508, 6.576, -13.825], [-1.732, 2.029, -13.68], [-5.82, 10.699, -13.719], [-0.255, 6.491, -13.27], [-5.793, 4.449, -13.173], [-2.487, 5.154, -13.252], [0.3, 4.074, -12.308], [0.105, 0.062, -12.163], [-4.398, 8.376, -11.963], [-8.547, 8.411, -11.796], [-4.184, 3.095, -10.936], [-1.9, 4.222, -10.658], [-2.183, 8.515, -10.552], [2.178, 4.216, -10.588], [-10.664, 8.547, -10.448], [-6.409, 8.486, -10.476], [-6.383, 10.613, -8.95], [-2.191, 6.294, -8.973], [-6.383, 6.391, -8.945], [2.136, 2.169, -8.931], [-2.044, 2.06, -8.965], [-8.495, 6.372, -7.501], [0.0, 6.372, -7.501], [-4.247, 6.372, -7.501], [-8.495, 10.62, -7.501], [0.0, 2.124, -7.501], [-8.495, 8.496, -6.048], [-4.247, 4.248, -6.048], [-4.247, 8.496, -6.048], [0.0, 0.0, -6.048], [0.0, 4.248, -6.048], [-10.618, 8.496, -4.501], [-6.371, 4.248, -4.501], [-6.371, 8.496, -4.501], [2.124, 4.248, -4.501], [-2.124, 4.248, -4.501], [-6.371, 10.62, -2.952], [-2.124, 6.372, -2.952], [-6.371, 6.372, -2.952], [2.124, 2.124, -2.952], [-2.124, 2.124, -2.952], [-8.495, 6.372, -1.5], [0.0, 6.372, -1.5], [-4.247, 6.372, -1.5], [-8.495, 10.62, -1.5], [0.0, 2.124, -1.5], [-8.495, 8.496, -0.047], [-4.247, 4.248, -0.047], [-4.247, 8.496, -0.047], [0.0, 0.0, -0.047], [0.0, 4.248, -0.047], [-10.618, 8.496, 1.5], [-6.371, 4.248, 1.5], [-6.371, 8.496, 1.5], [2.124, 4.248, 1.5], [-2.124, 4.248, 1.5], [-6.371, 10.62, 3.048], [-2.124, 6.372, 3.048], [-6.371, 6.372, 3.048], [2.124, 2.124, 3.048], [-2.124, 2.124, 3.048], [-8.495, 6.372, 4.501], [0.0, 6.372, 4.501], [-4.247, 6.372, 4.501], [-8.495, 10.62, 4.501], [0.0, 2.124, 4.501], [-8.495, 8.496, 5.954], [-4.247, 4.248, 5.954], [-4.247, 8.496, 5.954], [0.0, 0.0, 5.954], [0.0, 4.248, 5.954], [-10.618, 8.496, 7.501], [-6.371, 4.248, 7.501], [-6.371, 8.496, 7.501], [2.124, 4.248, 7.501], [-2.124, 4.248, 7.501], [-6.356, 10.604, 9.063], [-2.134, 6.376, 9.017], [-6.447, 6.38, 9.083], [2.123, 2.132, 8.987], [-2.11, 2.119, 9.014], [0.017, 2.041, 10.438], [0.001, 6.356, 10.459], [-4.257, 6.412, 10.502], [-8.515, 10.614, 10.448], [-8.527, 6.394, 10.769], [0.232, 4.174, 11.758], [-4.246, 4.245, 11.823], [-12.344, 8.455, 11.943], [-4.584, 8.375, 12.148], [-9.256, 8.73, 12.072], [-6.889, 10.164, 13.543], [-7.3, 6.955, 13.317], [2.326, 3.927, 13.377], [-1.943, 4.104, 13.408], [-6.373, 4.46, 13.604], [-9.891, 10.116, 14.62], [-1.979, 6.351, 14.736], [-1.824, 1.817, 14.798], [-4.075, 4.142, 14.926], [-5.061, 8.27, 15.239], [0.296, 3.969, 15.104], [-9.116, 6.711, 15.388], [0.558, 1.523, 15.973], [-7.414, 11.599, 16.298], [-6.649, 5.661, 16.31], [0.181, 6.236, 16.206], [-3.968, 6.173, 16.502], [-7.988, 8.647, 17.016], [-1.701, 6.005, 17.97], [-5.219, 10.039, 18.003], [-3.784, 3.789, 18.046], [1.869, 2.595, 18.036], [-0.461, 0.706, 18.23], [1.482, 4.968, 19.976], [-6.638, 4.897, 19.352], [-10.169, 8.417, 19.445], [-1.123, 3.406, 19.489], [-4.585, 7.155, 18.914], [-8.244, 10.824, 19.542], [-0.833, 6.937, 20.693], [-9.112, 5.976, 21.002], [0.516, 1.512, 21.078], [-3.197, 5.031, 20.74], [-7.107, 8.041, 20.159], [2.587, 3.65, 22.67], [-2.443, 2.332, 22.599], [-5.802, 5.784, 22.144], [-9.225, 9.256, 22.214], [-0.386, 4.385, 22.344], [-3.528, 7.78, 22.141], [-7.188, 11.515, 22.509]]}, "structure_relaxed_in_r2scan": {"lattice_angstrom": [[4.247, 4.248, 0.0], [-12.742, 8.496, 0.0], [4.534, -3.872, 40.479]], "species": ["Mg", "Mg", "In", "Mg", "Mg", "P", "Mg", "Mg", "Mg", "Mg", "P", "Mg", "P", "P", "In", "In", "P", "Mg", "Mg", "Mg", "In", "Mg", "Mg", "Mg", "As", "As", "As", "As", "As", "In", "In", "In", "In", "In", "P", "P", "P", "P", "P", "In", "In", "In", "In", "In", "As", "As", "As", "As", "As", "In", "In", "In", "In", "In", "P", "P", "P", "P", "P", "In", "In", "In", "In", "In", "As", "As", "As", "As", "As", "In", "In", "In", "In", "In", "P", "P", "P", "P", "P", "In", "In", "In", "In", "In", "As", "As", "As", "As", "As", "In", "In", "In", "In", "In", "P", "P", "P", "P", "P", "In", "In", "In", "In", "In", "Mg", "Mg", "As", "As", "As", "Mg", "Mg", "Mg", "Mg", "Mg", "Mg", "As", "As", "Mg", "Mg", "P", "As", "Mg", "Mg", "Mg", "Mg", "Mg", "Mg", "Mg", "Mg", "Mg", "Mg", "Mg", "Mg", "Mg", "Mg", "Mg", "Mg", "Mg", "Mg", "Mg", "Mg", "Mg", "Mg", "Mg", "Mg"], "cartesian_positions_angstrom": [[2.048, 4.04, -17.153], [-7.61, 9.146, -16.64], [-9.753, 7.014, -16.84], [-0.218, 2.104, -16.364], [-4.231, 5.473, -16.171], [-2.175, 3.9, -15.824], [-0.088, 5.365, -15.486], [-3.946, 8.563, -15.295], [-6.938, 6.979, -14.594], [-8.669, 11.843, -14.866], [1.476, 3.303, -14.671], [-10.502, 9.354, -14.647], [-7.925, 9.35, -14.127], [-4.521, 6.53, -13.78], [-1.63, 1.909, -13.768], [-5.721, 10.801, -13.794], [-0.266, 6.453, -13.29], [-5.824, 4.393, -13.227], [-2.49, 5.086, -13.291], [0.268, 4.029, -12.304], [0.059, -0.006, -12.08], [-4.392, 8.312, -11.932], [-8.53, 8.46, -11.854], [-4.17, 3.088, -10.987], [-1.911, 4.236, -10.659], [-2.165, 8.52, -10.566], [2.128, 4.224, -10.546], [-10.631, 8.539, -10.46], [-6.42, 8.506, -10.478], [-6.38, 10.618, -8.955], [-2.195, 6.311, -8.99], [-6.379, 6.393, -8.969], [2.129, 2.157, -8.935], [-2.049, 2.09, -8.969], [-8.495, 6.372, -7.501], [0.0, 6.372, -7.501], [-4.247, 6.372, -7.501], [-8.495, 10.62, -7.501], [0.0, 2.124, -7.501], [-8.495, 8.496, -6.048], [-4.247, 4.248, -6.048], [-4.247, 8.496, -6.048], [0.0, 0.0, -6.048], [0.0, 4.248, -6.048], [-10.618, 8.496, -4.501], [-6.371, 4.248, -4.501], [-6.371, 8.496, -4.501], [2.124, 4.248, -4.501], [-2.124, 4.248, -4.501], [-6.371, 10.62, -2.952], [-2.124, 6.372, -2.952], [-6.371, 6.372, -2.952], [2.124, 2.124, -2.952], [-2.124, 2.124, -2.952], [-8.495, 6.372, -1.5], [0.0, 6.372, -1.5], [-4.247, 6.372, -1.5], [-8.495, 10.62, -1.5], [0.0, 2.124, -1.5], [-8.495, 8.496, -0.047], [-4.247, 4.248, -0.047], [-4.247, 8.496, -0.047], [0.0, 0.0, -0.047], [0.0, 4.248, -0.047], [-10.618, 8.496, 1.5], [-6.371, 4.248, 1.5], [-6.371, 8.496, 1.5], [2.124, 4.248, 1.5], [-2.124, 4.248, 1.5], [-6.371, 10.62, 3.048], [-2.124, 6.372, 3.048], [-6.371, 6.372, 3.048], [2.124, 2.124, 3.048], [-2.124, 2.124, 3.048], [-8.495, 6.372, 4.501], [0.0, 6.372, 4.501], [-4.247, 6.372, 4.501], [-8.495, 10.62, 4.501], [0.0, 2.124, 4.501], [-8.495, 8.496, 5.954], [-4.247, 4.248, 5.954], [-4.247, 8.496, 5.954], [0.0, 0.0, 5.954], [0.0, 4.248, 5.954], [-10.618, 8.496, 7.501], [-6.371, 4.248, 7.501], [-6.371, 8.496, 7.501], [2.124, 4.248, 7.501], [-2.124, 4.248, 7.501], [-6.357, 10.596, 9.06], [-2.146, 6.375, 9.036], [-6.452, 6.379, 9.097], [2.141, 2.136, 9.002], [-2.107, 2.122, 9.025], [0.025, 2.04, 10.438], [0.003, 6.365, 10.475], [-4.261, 6.435, 10.51], [-8.507, 10.613, 10.439], [-8.549, 6.378, 10.669], [0.25, 4.171, 11.776], [-4.277, 4.275, 11.839], [-12.273, 8.447, 11.937], [-4.655, 8.436, 12.152], [-9.123, 8.634, 12.015], [-6.947, 10.002, 13.774], [-7.3, 7.028, 13.635], [2.367, 3.89, 13.362], [-1.946, 4.12, 13.4], [-6.398, 4.501, 13.631], [-9.952, 10.035, 14.592], [-1.966, 6.371, 14.723], [-1.829, 1.82, 14.745], [-4.084, 4.173, 14.934], [-4.989, 8.256, 15.32], [0.316, 3.963, 15.067], [-9.303, 6.689, 15.501], [0.522, 1.532, 15.952], [-7.564, 11.637, 16.375], [-6.594, 5.891, 16.426], [0.203, 6.235, 16.152], [-3.879, 6.136, 16.562], [-7.895, 8.685, 16.693], [-1.596, 5.856, 17.955], [-5.226, 10.029, 18.056], [-3.736, 3.723, 18.077], [1.905, 2.626, 17.959], [-0.505, 0.799, 18.245], [1.48, 4.925, 20.073], [-6.582, 4.924, 19.357], [-10.151, 8.458, 19.47], [-1.149, 3.405, 19.606], [-4.404, 7.084, 19.007], [-8.224, 10.845, 19.481], [-0.912, 6.84, 20.71], [-9.028, 6.052, 21.099], [0.54, 1.548, 21.16], [-3.256, 4.91, 20.883], [-7.046, 8.052, 19.961], [2.535, 3.635, 22.838], [-2.489, 2.353, 22.656], [-5.868, 5.835, 22.172], [-9.172, 9.259, 22.266], [-0.445, 4.406, 22.426], [-3.536, 7.738, 22.102], [-7.198, 11.578, 22.577]]}}, {"contact_face": "(10-11)", "contact_strains_percent": [2.4, -5.2], "area_angstrom2": 90.2, "formula": "As26In45Mg58P27", "electron_barrier_eV": -0.3, "hole_barrier_eV": 1.05, "interface_energy_J_per_m2": -0.39, "k_mesh": [4, 2, 1], "largest_force_eV_per_angstrom": 0.046, "relaxation_settled": true, "thickest_mixed_layer_angstrom": 2.8, "contact_atoms": 58, "contact_atoms_over_3.6_angstrom_from_the_semiconductors": 29, "structure_from_the_learned_potential": {"lattice_angstrom": [[4.247, 4.248, 0.0], [-12.742, 8.496, 0.0], [-2.422, 2.759, 43.196]], "species": ["Mg", "Mg", "Mg", "Mg", "Mg", "Mg", "Mg", "Mg", "Mg", "Mg", "P", "As", "Mg", "Mg", "Mg", "Mg", "Mg", "Mg", "Mg", "Mg", "P", "P", "P", "P", "P", "In", "In", "In", "In", "In", "As", "As", "As", "As", "As", "In", "In", "In", "In", "In", "P", "P", "P", "P", "P", "In", "In", "In", "In", "In", "As", "As", "As", "As", "As", "In", "In", "In", "In", "In", "P", "P", "P", "P", "P", "In", "In", "In", "In", "In", "As", "As", "As", "As", "As", "In", "In", "In", "In", "In", "P", "P", "P", "P", "P", "In", "In", "In", "In", "In", "As", "As", "As", "As", "As", "In", "In", "In", "In", "In", "P", "P", "P", "P", "P", "In", "In", "In", "In", "In", "Mg", "As", "As", "As", "As", "Mg", "Mg", "Mg", "Mg", "Mg", "Mg", "Mg", "Mg", "Mg", "As", "P", "Mg", "Mg", "Mg", "Mg", "Mg", "Mg", "Mg", "Mg", "Mg", "Mg", "Mg", "Mg", "Mg", "Mg", "Mg", "Mg", "Mg", "Mg", "Mg", "Mg", "Mg", "Mg", "Mg", "Mg", "Mg", "Mg", "Mg", "Mg", "Mg", "Mg"], "cartesian_positions_angstrom": [[0.494, 5.059, -18.054], [2.286, 2.391, -18.136], [-7.198, 5.87, -18.068], [-1.343, 7.53, -17.897], [-8.782, 8.39, -17.957], [-7.365, 11.17, -18.086], [-4.156, 6.21, -17.718], [-5.761, 8.733, -17.711], [-0.377, 1.173, -17.66], [-2.338, 3.823, -17.464], [-10.875, 8.772, -16.569], [2.168, 4.191, -16.225], [-3.774, 8.633, -15.428], [-4.63, 4.228, -15.241], [-2.227, 6.072, -15.149], [-0.121, 4.085, -15.12], [-6.427, 6.995, -15.116], [-6.369, 10.881, -15.043], [-10.539, 10.469, -14.721], [-2.163, 2.046, -14.681], [-4.322, 6.41, -13.715], [-8.458, 6.365, -13.708], [-0.181, 6.338, -13.581], [-8.369, 10.576, -13.57], [0.01, 2.18, -13.424], [-8.449, 8.5, -12.1], [-4.27, 8.562, -12.082], [-8.464, 12.645, -12.075], [-4.282, 4.316, -12.025], [-0.0, 4.245, -11.883], [-2.161, 8.509, -10.525], [-10.579, 8.486, -10.54], [-6.359, 8.482, -10.516], [-2.176, 4.27, -10.472], [2.18, 4.264, -10.48], [-6.372, 10.629, -8.957], [-2.132, 6.405, -8.932], [-6.372, 6.382, -8.94], [2.129, 2.102, -8.953], [-2.122, 2.126, -8.923], [-8.495, 6.372, -7.501], [0.0, 6.372, -7.501], [-4.247, 6.372, -7.501], [-8.495, 10.62, -7.501], [0.0, 2.124, -7.501], [-8.495, 8.496, -6.048], [-4.247, 4.248, -6.048], [-4.247, 8.496, -6.048], [0.0, 0.0, -6.048], [0.0, 4.248, -6.048], [-10.618, 8.496, -4.501], [-6.371, 4.248, -4.501], [-6.371, 8.496, -4.501], [2.124, 4.248, -4.501], [-2.124, 4.248, -4.501], [-6.371, 10.62, -2.952], [-2.124, 6.372, -2.952], [-6.371, 6.372, -2.952], [2.124, 2.124, -2.952], [-2.124, 2.124, -2.952], [-8.495, 6.372, -1.5], [0.0, 6.372, -1.5], [-4.247, 6.372, -1.5], [-8.495, 10.62, -1.5], [0.0, 2.124, -1.5], [-8.495, 8.496, -0.047], [-4.247, 4.248, -0.047], [-4.247, 8.496, -0.047], [0.0, 0.0, -0.047], [0.0, 4.248, -0.047], [-10.618, 8.496, 1.5], [-6.371, 4.248, 1.5], [-6.371, 8.496, 1.5], [2.124, 4.248, 1.5], [-2.124, 4.248, 1.5], [-6.371, 10.62, 3.048], [-2.124, 6.372, 3.048], [-6.371, 6.372, 3.048], [2.124, 2.124, 3.048], [-2.124, 2.124, 3.048], [-8.495, 6.372, 4.501], [0.0, 6.372, 4.501], [-4.247, 6.372, 4.501], [-8.495, 10.62, 4.501], [0.0, 2.124, 4.501], [-8.495, 8.496, 5.954], [-4.247, 4.248, 5.954], [-4.247, 8.496, 5.954], [0.0, 0.0, 5.954], [0.0, 4.248, 5.954], [-10.618, 8.496, 7.501], [-6.371, 4.248, 7.501], [-6.371, 8.496, 7.501], [2.124, 4.248, 7.501], [-2.124, 4.248, 7.501], [-6.393, 10.618, 9.058], [-2.139, 6.379, 9.01], [-6.354, 6.383, 9.035], [2.101, 2.123, 9.038], [-2.124, 2.111, 9.031], [-0.028, 6.39, 10.478], [-8.47, 6.411, 10.504], [-4.219, 6.35, 10.52], [-8.538, 10.536, 10.542], [-0.018, 2.029, 10.533], [-0.16, 4.234, 11.828], [-4.14, 8.519, 11.869], [-4.158, 4.227, 11.958], [-8.3, 12.593, 12.078], [-8.562, 8.419, 12.111], [-10.605, 10.173, 13.224], [1.986, 4.315, 13.43], [-6.236, 8.803, 13.52], [-6.279, 4.328, 13.621], [-2.104, 4.141, 13.725], [-10.582, 7.178, 14.206], [-6.46, 6.63, 14.976], [-1.694, 6.372, 15.12], [-4.152, 8.5, 15.233], [0.183, 3.366, 15.211], [-8.36, 9.189, 15.333], [-2.67, 1.991, 15.35], [-4.222, 4.659, 15.507], [3.533, 3.662, 15.501], [-11.181, 9.514, 15.784], [-8.766, 6.677, 16.134], [-6.877, 11.61, 17.477], [-3.571, 6.654, 17.679], [-1.787, 4.18, 17.604], [-0.24, 1.6, 17.694], [-5.148, 9.178, 18.014], [-0.316, 6.962, 17.857], [-6.288, 5.205, 18.027], [-9.708, 10.335, 18.005], [1.354, 4.396, 17.951], [-7.888, 7.817, 18.254], [-2.188, 2.251, 20.073], [-3.834, 4.775, 20.188], [-5.543, 7.276, 20.312], [-7.224, 9.934, 20.222], [3.796, 3.967, 20.122], [-0.681, 5.081, 20.378], [-2.383, 7.598, 20.519], [-8.285, 5.871, 20.655], [-10.022, 8.415, 20.438], [1.024, 2.497, 20.396], [-4.15, 2.886, 22.642], [-5.846, 5.45, 22.807], [-7.593, 7.986, 22.729], [-9.249, 10.559, 22.642], [1.733, 4.559, 22.563], [-2.69, 5.699, 23.04], [-4.404, 8.238, 23.084], [-6.106, 10.784, 23.009], [-11.994, 9.119, 22.897], [-1.033, 3.146, 22.743]]}, "structure_relaxed_in_r2scan": {"lattice_angstrom": [[4.247, 4.248, 0.0], [-12.742, 8.496, 0.0], [-2.424, 2.732, 43.207]], "species": ["Mg", "Mg", "Mg", "Mg", "Mg", "Mg", "Mg", "Mg", "Mg", "Mg", "P", "As", "Mg", "Mg", "Mg", "Mg", "Mg", "Mg", "Mg", "Mg", "P", "P", "P", "P", "P", "In", "In", "In", "In", "In", "As", "As", "As", "As", "As", "In", "In", "In", "In", "In", "P", "P", "P", "P", "P", "In", "In", "In", "In", "In", "As", "As", "As", "As", "As", "In", "In", "In", "In", "In", "P", "P", "P", "P", "P", "In", "In", "In", "In", "In", "As", "As", "As", "As", "As", "In", "In", "In", "In", "In", "P", "P", "P", "P", "P", "In", "In", "In", "In", "In", "As", "As", "As", "As", "As", "In", "In", "In", "In", "In", "P", "P", "P", "P", "P", "In", "In", "In", "In", "In", "Mg", "As", "As", "As", "As", "Mg", "Mg", "Mg", "Mg", "Mg", "Mg", "Mg", "Mg", "Mg", "As", "P", "Mg", "Mg", "Mg", "Mg", "Mg", "Mg", "Mg", "Mg", "Mg", "Mg", "Mg", "Mg", "Mg", "Mg", "Mg", "Mg", "Mg", "Mg", "Mg", "Mg", "Mg", "Mg", "Mg", "Mg", "Mg", "Mg", "Mg", "Mg", "Mg", "Mg"], "cartesian_positions_angstrom": [[0.498, 4.977, -18.093], [2.291, 2.39, -18.134], [-7.187, 5.838, -18.064], [-1.312, 7.498, -17.952], [-8.817, 8.387, -18.022], [-7.372, 11.138, -18.084], [-4.141, 6.189, -17.734], [-5.785, 8.705, -17.699], [-0.364, 1.174, -17.663], [-2.325, 3.786, -17.457], [-10.878, 8.745, -16.569], [2.187, 4.196, -16.211], [-3.817, 8.653, -15.428], [-4.654, 4.249, -15.273], [-2.237, 6.077, -15.135], [-0.13, 4.065, -15.178], [-6.436, 6.972, -15.127], [-6.358, 10.852, -15.049], [-10.536, 10.457, -14.734], [-2.164, 2.03, -14.662], [-4.334, 6.401, -13.698], [-8.467, 6.387, -13.665], [-0.182, 6.36, -13.572], [-8.369, 10.571, -13.564], [0.019, 2.182, -13.423], [-8.448, 8.5, -12.107], [-4.266, 8.564, -12.092], [-8.464, 12.649, -12.104], [-4.286, 4.312, -12.04], [-0.002, 4.254, -11.912], [-2.16, 8.506, -10.51], [-10.586, 8.496, -10.535], [-6.361, 8.489, -10.506], [-2.174, 4.264, -10.468], [2.182, 4.264, -10.484], [-6.37, 10.633, -8.973], [-2.13, 6.394, -8.944], [-6.37, 6.382, -8.953], [2.126, 2.108, -8.97], [-2.12, 2.124, -8.94], [-8.495, 6.372, -7.501], [0.0, 6.372, -7.501], [-4.247, 6.372, -7.501], [-8.495, 10.62, -7.501], [0.0, 2.124, -7.501], [-8.495, 8.496, -6.048], [-4.247, 4.248, -6.048], [-4.247, 8.496, -6.048], [0.0, 0.0, -6.048], [0.0, 4.248, -6.048], [-10.618, 8.496, -4.501], [-6.371, 4.248, -4.501], [-6.371, 8.496, -4.501], [2.124, 4.248, -4.501], [-2.124, 4.248, -4.501], [-6.371, 10.62, -2.952], [-2.124, 6.372, -2.952], [-6.371, 6.372, -2.952], [2.124, 2.124, -2.952], [-2.124, 2.124, -2.952], [-8.495, 6.372, -1.5], [0.0, 6.372, -1.5], [-4.247, 6.372, -1.5], [-8.495, 10.62, -1.5], [0.0, 2.124, -1.5], [-8.495, 8.496, -0.047], [-4.247, 4.248, -0.047], [-4.247, 8.496, -0.047], [0.0, 0.0, -0.047], [0.0, 4.248, -0.047], [-10.618, 8.496, 1.5], [-6.371, 4.248, 1.5], [-6.371, 8.496, 1.5], [2.124, 4.248, 1.5], [-2.124, 4.248, 1.5], [-6.371, 10.62, 3.048], [-2.124, 6.372, 3.048], [-6.371, 6.372, 3.048], [2.124, 2.124, 3.048], [-2.124, 2.124, 3.048], [-8.495, 6.372, 4.501], [0.0, 6.372, 4.501], [-4.247, 6.372, 4.501], [-8.495, 10.62, 4.501], [0.0, 2.124, 4.501], [-8.495, 8.496, 5.954], [-4.247, 4.248, 5.954], [-4.247, 8.496, 5.954], [0.0, 0.0, 5.954], [0.0, 4.248, 5.954], [-10.618, 8.496, 7.501], [-6.371, 4.248, 7.501], [-6.371, 8.496, 7.501], [2.124, 4.248, 7.501], [-2.124, 4.248, 7.501], [-6.399, 10.618, 9.081], [-2.137, 6.378, 9.021], [-6.374, 6.381, 9.045], [2.114, 2.127, 9.062], [-2.133, 2.111, 9.04], [-0.034, 6.387, 10.48], [-8.474, 6.415, 10.509], [-4.234, 6.356, 10.492], [-8.53, 10.55, 10.555], [-0.034, 2.04, 10.496], [-0.159, 4.22, 11.828], [-4.133, 8.508, 11.876], [-4.146, 4.242, 11.951], [-8.31, 12.64, 12.093], [-8.549, 8.425, 12.157], [-10.598, 10.148, 13.279], [1.974, 4.287, 13.416], [-6.199, 8.812, 13.538], [-6.267, 4.311, 13.606], [-2.112, 4.12, 13.706], [-10.588, 7.181, 14.217], [-6.439, 6.622, 14.967], [-1.69, 6.354, 15.119], [-4.117, 8.504, 15.255], [0.192, 3.402, 15.258], [-8.338, 9.232, 15.366], [-2.612, 1.982, 15.351], [-4.209, 4.656, 15.509], [3.528, 3.658, 15.518], [-11.143, 9.552, 15.837], [-8.735, 6.723, 16.12], [-6.907, 11.647, 17.465], [-3.6, 6.689, 17.676], [-1.794, 4.209, 17.632], [-0.269, 1.596, 17.692], [-5.157, 9.251, 18.007], [-0.308, 6.959, 17.906], [-6.307, 5.219, 18.026], [-9.716, 10.36, 18.026], [1.347, 4.391, 17.991], [-7.864, 7.85, 18.246], [-2.194, 2.299, 20.089], [-3.857, 4.795, 20.179], [-5.549, 7.309, 20.317], [-7.238, 9.954, 20.248], [3.766, 3.993, 20.142], [-0.668, 5.06, 20.396], [-2.383, 7.56, 20.5], [-8.259, 5.85, 20.672], [-9.997, 8.407, 20.473], [1.021, 2.462, 20.396], [-4.14, 2.874, 22.61], [-5.856, 5.419, 22.768], [-7.595, 7.978, 22.72], [-9.259, 10.553, 22.633], [1.743, 4.56, 22.53], [-2.664, 5.613, 23.001], [-4.408, 8.181, 23.043], [-6.095, 10.732, 23.016], [-11.99, 9.066, 22.886], [-0.97, 3.07, 22.769]]}}], "notes_on_the_results": {"notes": ["in cells 1, 2, 3 and 4 the two interfaces together are rich in the semiconductor's anions, as the search could choose among a face's endings and add atoms; a real contact with fewer to draw on could have another barrier", "at electron barriers under 0.10 eV the Fermi level is inside r²SCAN's own conduction band, whose electrons may hold the barrier up", "in all of its cells the two crystals have mixed, so the interface isn't abrupt: the barrier there is that of the mixed layer found, and not of the contact's own crystal and face, and the interface energy includes the heat of that reaction, as far as this thin cell and short search let it go", "the search could add or remove atoms at the chemical potentials given, as if from a reservoir, and the interface energy includes what that gained; had the two crystals been their only source, with pure elements left over or the alloy's proportions shifted, the same cells would give −0.22 J/m², or less if those elements reacted in turn", "in cell 3 the thin contact has sheared, changed its structure or lost its order, as most atoms in its middle have left its crystal's sites, and the interface energy includes what that gained", "along (001) this ordered alloy is a stack of pure planes, and the search tried only three of each face's four endings, so which parent compound's layer meets the contact, and a surplus of up to a plane, may come from that limit or from only a slight preference"]}, "run_times": ["structure search with the learned potential PET-MAD, 6 runs (93 to 184 atoms): 370 to 983 s each on 16 vCPUs (AMD EPYC).", "r²SCAN relaxation in our DFT code, 4 runs (93 to 156 atoms): 55 to 410 s each on 16 vCPUs (AMD EPYC, Intel Xeon).", "r²SCAN single point in our DFT code (93 atoms): 369 s on 16 vCPUs (AMD EPYC).", "r²SCAN single point in our DFT code, 3 runs (125 to 156 atoms): 89 to 233 s each on 16 vCPUs (AMD EPYC, Intel Xeon)."]}